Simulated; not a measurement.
{"material": "amorphous Al₅₁Si₄₉ oxide", "family": "silicate glasses and oxynitrides", "design": {"base": "Al", "second": "Si", "second_percent": 49, "third": null, "third_percent": 0, "fourth": null, "fourth_percent": 0, "nitrogen": 0}, "nominal_atomic_percent": {"Al": 18.58, "O": 63.57, "Si": 17.85}, "method": "One cell of this glass, which learned potentials quenched from the melt and DFT then relaxed. One cell's values scatter about the glass's. Springs kept the hot anions from pairing. So fast a quench leaves more disorder than a real glass has, and the composition may really crystallise or unmix. VASP then calculated the cells in r²SCAN+rVV10 at one k-point, without spin. A cell counts as relaxed if no force is over 0.15 eV/Å. A learned potential proposes how the ions follow a strain or a field, and directions in which it slides are pinned. That can leave one cell's modulus a fifth too high. The moduli are Voigt's averages, an upper bound. Neighbours are counted within 1.32 times the cation's usual distance to its three nearest anions, and their means are over the cations. The mean bond length averages each kind of bond's median. The formation energy is from the elements' crystals and molecules, whose runs had their own cutoff and k-meshes, with no correction. The electrons' responses are plain r²SCAN's. The spectrum is of independent electrons on a finer mesh, with the empty bands raised by HSE06's shift. Tauc's line is fitted where α is 30,000 to 200,000 per cm, and no gap is given where it ends well below the cells' lowest transitions. The index is at 633 nm, from ε∞ in a finite field, with that spectrum's dispersion.", "check_against_measurements": {"summary": "Against measurements on dense films and bulk glasses of oxides and oxynitrides, this method's mean error, and its root-mean-square error in a change, were: density 1% low and 5% (45 cases); Young's modulus 18% low and 21% (29 cases); index 1% high and 3% (34 cases); dielectric constant κ 3% low and 37% (76 cases); Tauc gap 13% low and 23% (31 cases, and 1 with no value). Over amorphous materials of all sorts, they were 1% high and 2% for 50 bond lengths, and 1% high and 13% for 53 coordination numbers. No formation energy or thermal conductivity was compared.", "properties": {"density": {"bar": "met", "least_change_taken_as_resolved": "12%"}, "Young's modulus": {"bar": "missed, with an error in a change of 21% (23% among films), against a bar of 11% and 64% for predicting no change", "least_change_taken_as_resolved": "26%"}, "refractive index": {"bar": "missed, with an error in a change of 4.1% among films, against a bar of 3.5% and 19% for predicting no change", "least_change_taken_as_resolved": "7%"}, "dielectric constant κ": {"bar": "missed, with an error in a change of 37% (45% among films), against a bar of 15% and 90% for predicting no change", "least_change_taken_as_resolved": "57%"}, "Tauc gap": {"bar": "missed, with an error in a change of 23%, against a bar of 9% and 39% for predicting no change", "least_change_taken_as_resolved": "26%"}, "mean bond length": {"bar": "missed, with an error in a change of 2.7% among films, against a bar of 2% and 22% for predicting no change", "least_change_taken_as_resolved": "4%"}, "mean coordination number": {"bar": "missed, with an error in a change of 13% (15% among films), against a bar of 10% and 69% for predicting no change", "least_change_taken_as_resolved": "17%"}}}, "atoms_in_the_cell": {"Al": 18, "O": 61, "Si": 17}, "density_g_per_cm3": 2.718, "youngs_modulus_gpa": 108.364, "mean_coordination": 4.229, "mean_bond_length_angstrom": 1.719, "formation_energy_ev_per_atom": -3.063, "static_dielectric_constant": 6.271, "refractive_index": 1.575, "tauc_gap_ev": 6.341, "bulk_modulus_gpa": 73.394, "shear_modulus_gpa": 43.21, "electronic_dielectric_constant": 2.451, "hse06_gap_between_levels_at_gamma_ev": 5.81, "failures": [], "structure_from_the_learned_potential": {"cubic_cell_side_angstrom": 10.608, "positions_angstrom": {"Al": [[5.358, 4.641, 8.775], [6.839, 2.13, 7.512], [7.277, 4.63, 5.554], [2.678, 3.774, 9.961], [4.862, 5.38, 3.719], [2.094, 5.086, 5.0], [0.01, 7.132, 0.493], [8.506, 1.869, 5.03], [3.238, 9.578, 4.192], [2.705, 8.34, 1.184], [9.278, 8.46, 7.324], [5.812, 10.608, 3.658], [6.242, 7.057, 7.878], [1.641, 8.984, 8.779], [2.997, 5.765, 1.833], [5.402, 7.892, 2.445], [4.938, 3.275, 1.146], [6.853, 7.687, 5.226]], "O": [[8.449, 9.709, 0.228], [4.815, 1.421, 3.271], [8.813, 0.285, 5.63], [0.443, 8.311, 7.164], [8.628, 8.27, 5.67], [10.374, 2.219, 8.084], [4.017, 7.224, 1.619], [9.157, 4.625, 8.25], [3.104, 5.79, 3.718], [6.55, 2.783, 1.389], [1.968, 2.31, 9.485], [9.806, 4.195, 2.227], [4.084, 2.046, 5.628], [8.443, 4.979, 4.354], [4.815, 10.173, 5.239], [3.519, 2.223, 1.135], [7.121, 9.306, 4.157], [1.856, 8.905, 2.7], [4.539, 5.903, 7.792], [4.664, 4.744, 2.099], [2.459, 0.511, 4.142], [1.978, 6.323, 6.391], [4.587, 9.341, 2.992], [6.844, 6.177, 6.283], [0.538, 4.911, 4.399], [4.505, 3.937, 10.097], [0.245, 8.666, 10.012], [5.503, 4.28, 4.989], [5.743, 10.136, 10.29], [1.486, 0.011, 8.251], [0.539, 7.607, 4.582], [3.177, 9.211, 10.304], [2.299, 5.025, 8.823], [7.796, 2.477, 8.89], [4.309, 9.904, 8.024], [9.368, 6.243, 10.304], [10.159, 7.623, 2.072], [1.748, 6.847, 0.849], [8.277, 7.247, 8.144], [9.875, 9.622, 3.624], [10.499, 0.656, 10.138], [0.825, 2.19, 1.689], [5.454, 7.86, 9.238], [2.682, 3.018, 3.502], [6.059, 8.474, 6.672], [3.14, 4.296, 6.157], [9.133, 9.832, 8.333], [9.815, 2.709, 4.377], [6.363, 0.563, 7.09], [6.841, 5.533, 9.041], [2.629, 7.623, 8.408], [2.679, 8.673, 5.56], [7.282, 1.522, 3.786], [5.836, 6.881, 3.869], [9.835, 3.332, 10.409], [2.197, 4.312, 1.099], [6.668, 8.217, 1.359], [7.63, 2.968, 6.15], [8.901, 1.717, 1.691], [5.403, 3.349, 7.492], [6.764, 0.153, 1.91]], "Si": [[7.376, 1.673, 2.156], [9.808, 4.232, 3.871], [3.502, 1.698, 4.133], [9.674, 9.913, 9.827], [2.883, 6.152, 7.869], [8.671, 9.623, 4.694], [0.855, 1.311, 8.943], [9.986, 2.855, 1.332], [5.335, 9.991, 6.763], [2.264, 2.834, 1.916], [1.397, 7.831, 5.926], [9.285, 3.112, 8.897], [4.652, 9.22, 9.475], [6.913, 9.638, 0.699], [8.49, 5.885, 9.031], [0.316, 8.438, 3.192], [4.495, 3.498, 6.094]]}}, "structure_relaxed_by_dft": {"cubic_cell_side_angstrom": 10.581, "positions_angstrom": {"Al": [[5.34, 4.638, 8.765], [6.821, 2.129, 7.51], [7.243, 4.616, 5.54], [2.666, 3.769, 9.938], [4.834, 5.362, 3.721], [2.07, 5.073, 4.998], [0.007, 7.116, 0.497], [8.483, 1.858, 5.035], [3.236, 9.548, 4.17], [2.703, 8.315, 1.18], [9.255, 8.446, 7.295], [5.8, 0.003, 3.64], [6.231, 7.04, 7.848], [1.64, 8.963, 8.762], [2.984, 5.745, 1.828], [5.396, 7.863, 2.434], [4.928, 3.259, 1.15], [6.838, 7.655, 5.205]], "O": [[8.43, 9.702, 0.227], [4.8, 1.432, 3.272], [8.791, 0.276, 5.631], [0.445, 8.294, 7.153], [8.61, 8.238, 5.643], [10.352, 2.215, 8.035], [4.013, 7.195, 1.606], [9.15, 4.626, 8.212], [3.079, 5.772, 3.717], [6.547, 2.785, 1.382], [1.98, 2.303, 9.439], [9.803, 4.188, 2.218], [4.059, 2.025, 5.64], [8.38, 4.955, 4.313], [4.808, 10.158, 5.212], [3.517, 2.197, 1.135], [7.098, 9.279, 4.138], [1.863, 8.884, 2.693], [4.534, 5.891, 7.764], [4.645, 4.719, 2.109], [2.443, 0.499, 4.138], [1.973, 6.308, 6.378], [4.576, 9.316, 2.969], [6.826, 6.155, 6.274], [0.501, 4.917, 4.432], [4.487, 3.933, 10.083], [0.242, 8.644, 9.985], [5.475, 4.262, 4.987], [5.726, 10.124, 10.252], [1.489, 0.004, 8.201], [0.544, 7.605, 4.574], [3.163, 9.191, 10.274], [2.286, 5.015, 8.804], [7.789, 2.474, 8.881], [4.288, 9.883, 7.989], [9.339, 6.228, 10.289], [10.126, 7.606, 2.073], [1.742, 6.823, 0.852], [8.254, 7.239, 8.12], [9.856, 9.62, 3.609], [10.487, 0.661, 10.1], [0.829, 2.161, 1.682], [5.443, 7.839, 9.208], [2.66, 3.009, 3.507], [6.046, 8.453, 6.642], [3.114, 4.276, 6.152], [9.102, 9.819, 8.303], [9.78, 2.698, 4.361], [6.349, 0.565, 7.083], [6.826, 5.518, 9.02], [2.632, 7.614, 8.384], [2.704, 8.637, 5.545], [7.264, 1.5, 3.789], [5.809, 6.86, 3.865], [9.84, 3.328, 10.373], [2.188, 4.29, 1.1], [6.654, 8.192, 1.343], [7.606, 2.966, 6.146], [8.886, 1.707, 1.68], [5.386, 3.344, 7.49], [6.738, 0.156, 1.905]], "Si": [[7.364, 1.669, 2.155], [9.768, 4.226, 3.862], [3.483, 1.69, 4.139], [9.652, 9.895, 9.796], [2.878, 6.14, 7.848], [8.647, 9.6, 4.674], [0.866, 1.307, 8.894], [9.974, 2.844, 1.325], [5.325, 9.969, 6.736], [2.263, 2.809, 1.916], [1.406, 7.818, 5.917], [9.278, 3.114, 8.866], [4.635, 9.199, 9.439], [6.894, 9.618, 0.691], [8.469, 5.876, 9.008], [0.318, 8.43, 3.182], [4.474, 3.481, 6.096]]}}, "run_times": ["melt and quench on the learned potential PET-MAD-S 1.6, 2 runs (99 atoms): 3,460 to 3,721 s each on 4 vCPUs (Intel Xeon).", "r²SCAN+rVV10 relaxation in VASP, 6 runs (96 to 99 atoms): 230 to 810 s each on 16 vCPUs (AMD EPYC, Intel Xeon).", "r²SCAN response to a field in VASP, 4 runs (96 to 99 atoms): 563 to 1,043 s each on 16 vCPUs (AMD EPYC, Intel Xeon).", "r²SCAN+rVV10 force constants in VASP, 4 runs (96 to 99 atoms): 433 to 552 s each on 16 vCPUs (AMD EPYC, Intel Xeon).", "r²SCAN+rVV10 elastic constants in VASP, 6 runs (96 to 99 atoms): 531 to 950 s each on 16 vCPUs (AMD EPYC, Intel Xeon).", "HSE06 levels in VASP, 4 runs (96 to 99 atoms): 93 to 117 s each on 16 vCPUs (AMD EPYC, Intel Xeon).", "r²SCAN optical spectrum in VASP, 4 runs (96 to 99 atoms): 354 to 503 s each on 16 vCPUs (AMD EPYC, Intel Xeon).", "melt and quench on the learned potential PET-MAD-S 1.6 (with VASP's single points, to correct its pressure), 4 runs (96 atoms): 4,427 to 5,344 s each on 4 vCPUs (AMD EPYC, Intel Xeon)."]}